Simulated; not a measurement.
{"formula": "NaAu3TiSe4", "space_group": "P-43m", "property": "spin–orbit splittings at the band edges", "method": {"name": "r²SCAN with spin–orbit coupling", "program": "dft", "known_error": "In our tests on 11 semiconductors with no atom heavier than tellurium, r²SCAN's split-off energies were typically 5% under the measured ones (in Carrier and Wei, arXiv:cond-mat/0403409), while its gaps are usually too narrow, and its spin splittings have had only one test against measurement (Sakano et al., arXiv:1205.3005)."}, "notes": ["The bands, and so the gap, were made self-consistent with spin–orbit coupling, with no atom moved."], "caution": "The crystal's structure or ground state is in some doubt; see the notes after the results.", "structure": {"cell": {"a": 6.115}, "sites": [["Na", "1a", 0, 0, 0], ["Au", "3c", 0, 0.5, 0.5], ["Ti", "1b", 0.5, 0.5, 0.5], ["Se", "4e", 0.2679, 0.2679, 0.2679]], "relaxed_in": "r²SCAN+rVV10", "starting_structure": "a calculated one from the Open Quantum Materials Database"}, "values": {"r²SCAN_gap_without_the_coupling_eV": 0.44, "r²SCAN_gap_with_the_coupling_eV": 0.37, "valence_top_at": "R", "conduction_bottom_at": "Γ", "valence_split_off_energy_eV": 0.084, "valence_spin_splitting_meV": 0, "valence_spin_splitting_coefficient_α_eV_Å": "under 0.05", "conduction_spin_splitting_meV": 0, "conduction_spin_splitting_coefficient_α_eV_Å": "under 0.05"}, "ground_state": {"method": "r²SCAN+rVV10", "program": "dft", "energy_above_hull_meV_per_atom": 130, "magnetic_order": "none"}, "notes_on_the_results": {"notes": ["Without the coupling, the valence edge at R is a threefold level. With it, the edge there is twofold, counting spins, and a fourfold level lies 84 meV lower, which is the split-off energy. The coupling has the reverse of its sign in p orbitals, so papers often give this energy a minus sign.", "Without the coupling, the conduction edge isn't a threefold level that lies clear of the other bands, so it gets no split-off energy.", "Spins at the valence edge: the band's two branches lie within 1 meV of each other. Near R they have no splitting that is linear in k, or one with a coefficient under 0.05 eV Å.", "Spins at the conduction edge: the band's two branches lie within 1 meV of each other. Near Γ they have no splitting that is linear in k, or one with a coefficient under 0.05 eV Å.", "The remaining notes are on the crystal's structure and ground state.", "In r²SCAN+rVV10, a gap as narrow as this crystal's is often half the real one, or less."]}, "run_times": {"this_property": ["r²SCAN single point, 2 runs (9 atoms): 11 s (54 k-points) and 14 s (256 k-points) on 4 vCPUs (Intel Xeon).", "r²SCAN single point with band energies, 2 runs (9 atoms, 5×5×5 k-mesh): 12 s (bands at 11 k-points) and 20 s (bands at 36 k-points) on 4 vCPUs (Intel Xeon).", "r²SCAN+SOC single point with band energies (9 atoms, 5×5×5 k-mesh, with a search for the band edges over many further k-points): 32 s on 16 vCPUs (Intel Xeon).", "Together these used 12 vCPU-minutes."]}}